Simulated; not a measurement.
{"material": "amorphous SiO₂/largely crystalline HfO₂ with an oxide layer of 50% La and 50% Sm", "family": "dipole layers between amorphous silica and largely crystalline hafnia", "design": {"dopant": "La", "codopant": "Sm", "share": 50}, "added_cations_1e14_per_cm2": {"La": 3.63, "Sm": 3.63}, "method": "Learned potentials made this structure. NEP89 quenched the two films, and PET-MAD relaxed them, and then, with every mass set to 25 u, melted the middle of the stack at 5000 K, held it at 3200 K for 4.5 ps, cooled it to 1400 K in 9 ps and then to 100 K, and relaxed it. r²SCAN in our DFT code at 500 eV (PAW, Γ point, dipole correction) then relaxed it for up to 12 steps, towards 0.12 eV/Å. Atoms tagged 0 stayed where the potentials put them, and those tagged 2 moved as one body. The undoped stacks' and crystalline oxides' values were calculated beforehand in our DFT code, with the same PAW files. A threshold shift is the vacuum step of a blank, which is the same stack with a layer of HfO₂, less this stack's. The learned potential is poor for open 4f shells, so it melted Y in place of Sm, and only the DFT relaxation tells the two apart. There Sm is trivalent, with its 4f electrons held in the core, so their levels are left out of the gap.", "check_against_measurements": "This method missed its check: for six elements, differences between mean shifts were 0.32 V off, where 0.25 was allowed and predicting no change gives 0.44. That supports a large change's direction, and not its size. The other quantities are unchecked. No measured shift was compared for Sm.", "limits": "There is no silicon channel, gate metal or fixed charge, and the layer was put at the interface by hand. The potentials have no explicit long-range electrostatics. PET-MAD's energies favour large dipoles more than r²SCAN's do, so it probably exaggerates differences between layers. The slab's free faces can set its gap. The melt's height is fixed by an assumed volume for each oxide, which the added thickness mostly repeats.", "note": "This is one small glass. Its step scatters from glass to glass by 0.6 to 1.2 V, depending on the layer, so only the mean of many is a prediction. A state's shares are as our DFT code divides it among the atoms, and another division would give other shares.", "caution": "Some of these results are doubtful; see the notes after them.", "zero_of_the_shifts": "The blank only adds HfO₂ to HfO₂, which should shift nothing, yet its vacuum step lies 0.26 ± 0.05 V from that of the stack with no layer, for an unknown cause. So the zero of these shifts is unsure by about that much, and those from the blank were mostly more negative than the measured ones.", "threshold_shift_of_all_cells_V": {"mean": -0.546, "standard_error": 0.072, "cells": 128, "mean_from_the_stack_with_no_layer": -0.282}, "r2SCAN": {"vacuum_step_hafnia_less_silica_eV": -0.961, "slab_gap_eV": 4.27, "highest_filled_state_shares": {"O": 0.95, "Si": 0.0, "Hf": 0.04, "Sm": 0.0, "La": 0.0}, "lowest_empty_state_shares": {"O": 0.5, "Si": 0.03, "Hf": 0.1, "Sm": 0.11, "La": 0.26}, "threshold_shift_V": -0.83, "largest_force_left_eV_per_angstrom": 0.449, "dopants": {"La": {"effective_coordination_number": 5.55, "oxygen_bond_angstrom": 2.432, "share_of_its_oxygens_on_Si": 0.7, "share_of_its_oxygens_on_Hf": 0.43}, "Sm": {"effective_coordination_number": 5.31, "oxygen_bond_angstrom": 2.337, "share_of_its_oxygens_on_Si": 0.65, "share_of_its_oxygens_on_Hf": 0.4}}, "Si_O_Si_bridges": 38, "oxygens_on_one_Si": 20, "O_O_bonds": 0}, "structure_from_the_learned_potentials": {"cell_angstrom": [10.5, 10.5, 29.0], "elements": "O O Si O Si O Si O O O O Si O Si O O Si O O O O O O Si O O O O Si O O O Si Si Si O O Si O O Si O Si O O Si Si O O Si O Si Si O Si Si O O O O O O O O O O O Si O O Si Si Hf O O Hf O Hf Hf O O O O O O Hf O Hf O O O O O Hf Hf O Hf Hf O O Hf Hf O O Hf Hf Hf O O Hf O Hf O O O O O O Hf Hf O O O Hf O Hf O O O O O O O O O O O O Hf O O O Hf Hf Sm O O O O O La O O O Sm O La O Sm La La O Sm O", "tags": "11100011000100101010111111001111011110100100110001010000101110011011010122222211221222221121222212211121121121211122221212121121112111112112112111111111111111111111", "positions_angstrom": [[7.268, 3.892, 12.827], [2.49, 6.76, 11.962], [1.89, 8.005, 11.13], [10.055, 2.446, 8.869], [4.059, 4.326, 5.919], [10.076, 6.903, 7.71], [4.618, 3.994, 17.735], [10.254, 0.876, 12.699], [9.13, 8.247, 5.832], [6.52, 6.773, 7.674], [8.006, 0.011, 5.764], [4.723, 9.275, 10.382], [5.602, 4.932, 5.853], [1.937, 6.441, 5.611], [1.335, 7.544, 9.661], [5.473, 0.71, 6.501], [7.024, 7.363, 16.487], [7.048, 4.171, 7.906], [7.756, 7.271, 12.527], [9.766, 10.467, 7.617], [9.053, 0.502, 10.146], [5.267, 8.147, 9.379], [4.654, 0.279, 9.781], [3.428, 1.334, 9.384], [6.948, 5.535, 10.344], [8.458, 9.544, 12.15], [3.003, 5.303, 5.073], [2.064, 6.485, 7.236], [9.016, 0.528, 11.743], [7.048, 2.946, 10.355], [1.444, 4.211, 9.12], [7.864, 1.499, 12.371], [3.913, 1.186, 6.345], [7.402, 8.455, 11.51], [7.423, 4.31, 9.47], [6.098, 4.69, 17.71], [0.735, 8.595, 12.058], [9.46, 9.825, 6.127], [4.792, 5.899, 12.669], [7.665, 1.368, 7.958], [1.809, 9.397, 5.868], [7.834, 8.115, 9.969], [6.841, 5.403, 6.85], [6.835, 9.361, 7.877], [5.879, 9.099, 11.61], [10.488, 3.736, 9.71], [6.793, 7.977, 8.732], [0.389, 10.054, 5.343], [3.007, 0.001, 5.636], [3.513, 5.492, 11.758], [3.948, 2.685, 5.627], [3.104, 4.272, 8.981], [1.074, 7.456, 8.071], [0.328, 6.162, 5.306], [9.141, 1.09, 8.633], [9.542, 6.713, 6.184], [5.873, 7.033, 15.396], [3.537, 4.511, 7.4], [3.824, 2.916, 9.562], [2.749, 4.277, 12.504], [9.108, 4.658, 9.534], [3.166, 1.264, 7.791], [1.465, 8.93, 7.431], [3.627, 5.338, 10.11], [3.276, 8.932, 11.036], [2.218, 7.992, 5.106], [5.315, 2.004, 12.434], [6.741, 2.627, 11.946], [8.254, 5.712, 6.071], [2.175, 1.06, 10.323], [6.946, 0.243, 7.007], [4.786, 1.532, 14.013], [9.873, 8.86, 23.49], [2.869, 2.363, 21.921], [8.118, 4.767, 23.916], [8.121, 0.953, 22.401], [9.867, 2.365, 21.918], [4.62, 0.953, 22.404], [3.008, 7.727, 19.797], [7.533, 8.862, 16.318], [2.869, 7.61, 21.905], [1.121, 10.005, 23.922], [9.883, 6.487, 18.411], [8.124, 10.009, 23.922], [9.871, 5.083, 22.102], [6.371, 8.862, 23.494], [6.369, 10.337, 22.112], [1.122, 6.198, 22.384], [8.432, 3.822, 15.475], [4.66, 6.603, 20.292], [4.617, 10.008, 23.927], [10.106, 9.118, 17.978], [9.876, 7.611, 21.902], [2.871, 3.616, 23.503], [6.37, 3.619, 23.498], [8.118, 2.323, 23.874], [2.845, 2.414, 19.76], [9.869, 3.617, 23.5], [9.872, 10.337, 22.106], [7.733, 3.504, 19.54], [6.464, 1.917, 19.699], [9.874, 5.238, 15.426], [4.622, 2.321, 23.878], [8.064, 8.926, 19.59], [6.278, 7.954, 19.821], [1.121, 0.952, 22.4], [9.736, 2.545, 19.706], [9.751, 5.935, 13.566], [1.12, 7.562, 23.86], [9.846, 7.948, 19.731], [1.121, 4.761, 23.918], [1.051, 5.188, 18.637], [9.952, 1.18, 18.261], [4.578, 1.312, 20.331], [6.371, 5.084, 22.096], [8.123, 7.568, 23.856], [6.366, 2.364, 21.918], [2.872, 5.081, 22.104], [1.109, 10.438, 18.498], [8.121, 6.202, 22.382], [4.585, 8.968, 19.189], [4.622, 4.765, 23.918], [7.984, 6.356, 20.211], [2.87, 8.859, 23.492], [1.173, 1.13, 20.252], [8.493, 10.262, 17.465], [1.116, 2.318, 23.875], [1.186, 6.386, 20.293], [2.881, 6.945, 14.948], [1.092, 3.576, 19.856], [6.373, 7.614, 21.904], [2.304, 9.383, 17.051], [2.441, 6.781, 18.129], [3.306, 4.22, 18.737], [10.476, 7.52, 15.484], [2.626, 1.286, 18.109], [4.624, 7.568, 23.856], [1.286, 8.95, 19.856], [8.008, 5.261, 18.5], [2.87, 10.336, 22.109], [1.156, 5.311, 16.471], [5.006, 2.469, 18.176], [4.621, 6.2, 22.383], [1.73, 7.544, 16.392], [9.774, 8.136, 13.568], [8.114, 6.123, 16.348], [5.882, 2.187, 15.006], [4.11, 4.2, 16.209], [9.054, 0.503, 15.751], [6.728, 0.556, 18.172], [4.52, 7.989, 13.748], [6.628, 7.115, 18.05], [9.741, 4.088, 18.236], [0.426, 3.538, 14.542], [9.152, 2.094, 14.458], [10.488, 3.621, 11.318], [6.278, 4.534, 15.058], [4.634, 10.426, 14.316], [8.624, 5.284, 11.812], [1.75, 2.164, 12.23], [4.527, 0.237, 17.247], [3.296, 2.216, 14.152], [2.492, 4.34, 14.786], [8.218, 1.158, 20.341]]}, "structure_after_r2SCAN": {"cell_angstrom": [10.5, 10.5, 29.0], "elements": "O O Si O Si O Si O O O O Si O Si O O Si O O O O O O Si O O O O Si O O O Si Si Si O O Si O O Si O Si O O Si Si O O Si O Si Si O Si Si O O O O O O O O O O O Si O O Si Si Hf O O Hf O Hf Hf O O O O O O Hf O Hf O O O O O Hf Hf O Hf Hf O O Hf Hf O O Hf Hf Hf O O Hf O Hf O O O O O O Hf Hf O O O Hf O Hf O O O O O O O O O O O O Hf O O O Hf Hf Sm O O O O O La O O O Sm O La O Sm La La O Sm O", "tags": "11100011000100101010111111001111011110100100110001010000101110011011010122222211221222221121222212211121121121211122221212121121112111112112112111111111111111111111", "positions_angstrom": [[7.388, 4.01, 12.756], [2.262, 6.512, 11.8], [1.824, 7.934, 11.171], [10.055, 2.446, 8.869], [4.059, 4.326, 5.919], [10.076, 6.903, 7.71], [5.283, 3.945, 17.672], [10.594, 0.785, 12.526], [9.13, 8.247, 5.832], [6.52, 6.773, 7.674], [8.006, 0.011, 5.764], [4.682, 9.233, 10.395], [5.602, 4.932, 5.853], [1.937, 6.441, 5.611], [1.275, 7.594, 9.656], [5.473, 0.71, 6.501], [7.607, 7.191, 16.384], [7.048, 4.171, 7.906], [7.634, 7.458, 12.573], [9.766, 10.467, 7.617], [9.105, 0.448, 10.105], [5.272, 8.129, 9.39], [4.559, 0.23, 9.784], [3.374, 1.305, 9.381], [7.019, 5.571, 10.278], [8.499, 9.68, 12.156], [3.003, 5.303, 5.073], [2.064, 6.485, 7.236], [9.255, 0.543, 11.684], [7.226, 2.958, 10.321], [1.467, 4.213, 9.047], [8.314, 1.71, 12.354], [3.913, 1.186, 6.345], [7.445, 8.616, 11.487], [7.523, 4.334, 9.443], [6.733, 4.66, 17.745], [0.675, 8.501, 12.12], [9.46, 9.825, 6.127], [4.884, 6.305, 12.251], [7.665, 1.368, 7.958], [1.809, 9.397, 5.868], [7.856, 8.16, 9.968], [6.841, 5.403, 6.85], [6.835, 9.361, 7.877], [5.92, 9.259, 11.546], [10.538, 3.74, 9.676], [6.793, 7.977, 8.732], [0.389, 10.054, 5.343], [3.007, 0.001, 5.636], [3.616, 5.611, 11.549], [3.948, 2.685, 5.627], [3.114, 4.265, 8.948], [1.074, 7.456, 8.071], [0.328, 6.162, 5.306], [9.141, 1.09, 8.633], [9.542, 6.713, 6.184], [6.48, 6.824, 15.298], [3.537, 4.511, 7.4], [3.755, 2.896, 9.608], [3.262, 4.246, 12.351], [9.194, 4.692, 9.462], [3.166, 1.264, 7.791], [1.465, 8.93, 7.431], [3.7, 5.415, 9.921], [3.277, 8.792, 11.102], [2.218, 7.992, 5.106], [5.711, 1.849, 12.379], [7.039, 2.668, 11.917], [8.254, 5.712, 6.071], [2.104, 1.03, 10.29], [6.946, 0.243, 7.007], [5.218, 1.462, 13.949], [10.564, 8.745, 23.288], [3.561, 2.248, 21.72], [8.81, 4.652, 23.715], [8.813, 0.837, 22.2], [10.559, 2.25, 21.717], [5.312, 0.837, 22.203], [3.701, 7.638, 19.61], [8.287, 8.598, 16.028], [3.561, 7.495, 21.703], [1.812, 9.889, 23.72], [10.591, 6.337, 18.221], [8.816, 9.894, 23.721], [10.563, 4.968, 21.9], [7.063, 8.746, 23.292], [7.061, 10.222, 21.911], [1.814, 6.083, 22.183], [9.043, 3.62, 15.641], [5.363, 6.53, 20.096], [5.309, 9.893, 23.726], [10.882, 8.909, 17.709], [10.568, 7.496, 21.7], [3.563, 3.501, 23.301], [7.062, 3.504, 23.296], [8.81, 2.208, 23.672], [3.524, 2.278, 19.582], [10.561, 3.502, 23.299], [10.564, 10.222, 21.905], [8.417, 3.316, 19.38], [7.151, 1.745, 19.484], [10.404, 5.146, 15.329], [5.314, 2.206, 23.676], [8.792, 8.81, 19.22], [6.902, 7.943, 19.655], [1.813, 0.836, 22.199], [10.44, 2.358, 19.513], [9.534, 5.97, 13.78], [1.812, 7.447, 23.659], [10.568, 7.787, 19.526], [1.813, 4.646, 23.717], [1.746, 5.044, 18.489], [10.591, 0.991, 17.989], [5.267, 1.184, 20.136], [7.062, 4.969, 21.895], [8.815, 7.453, 23.654], [7.058, 2.248, 21.716], [3.564, 4.966, 21.903], [1.809, 10.306, 18.264], [8.813, 6.086, 22.181], [5.215, 8.936, 19.1], [5.314, 4.65, 23.717], [8.708, 6.29, 20.027], [3.562, 8.744, 23.291], [1.828, 0.994, 20.027], [9.19, 10.0, 17.328], [1.808, 2.203, 23.673], [1.85, 6.285, 20.109], [3.477, 6.841, 14.872], [1.783, 3.42, 19.698], [7.064, 7.499, 21.702], [3.0, 9.284, 16.84], [3.127, 6.659, 17.966], [3.978, 4.123, 18.667], [11.096, 7.274, 15.315], [3.278, 1.214, 17.89], [5.316, 7.452, 23.654], [1.976, 8.843, 19.65], [8.704, 5.094, 18.412], [3.562, 10.22, 21.907], [1.758, 5.173, 16.368], [5.694, 2.398, 18.018], [5.313, 6.085, 22.182], [2.307, 7.439, 16.288], [9.802, 8.397, 13.947], [8.686, 5.953, 16.404], [6.364, 2.062, 14.94], [4.795, 4.167, 16.147], [9.782, -0.002, 15.429], [7.422, 0.414, 17.894], [5.152, 7.952, 13.707], [7.085, 7.16, 17.89], [10.43, 3.932, 18.156], [0.895, 3.574, 14.293], [9.667, 1.924, 14.436], [10.63, 3.668, 11.28], [6.967, 4.404, 15.09], [5.106, 10.376, 14.397], [8.77, 5.55, 11.75], [2.01, 2.297, 12.15], [5.176, 0.26, 16.908], [3.744, 2.153, 14.099], [3.127, 4.398, 14.676], [8.906, 0.978, 20.128]]}, "notes_on_the_results": {"known_limit": "Where our DFT code holds a lanthanide's 4f shell in the core, it uses pslibrary's PAW files with an added f projector. That projector was set by agreement with VASP, so a repeat in VASP isn't wholly independent. "}, "run_times": ["melt and quench of 2 cells with the learned potential PET-MAD, 64 runs (164 atoms): 2,513 to 6,662 s each on 4 vCPUs (AMD EPYC, Intel Xeon).", "r²SCAN relaxation in our DFT code, 128 runs (164 atoms): 166 to 1,082 s each on 16 vCPUs (AMD EPYC, Intel Xeon).", "HSE06 single point in our DFT code, 4 runs (164 atoms): 564 to 1,004 s each on 16 vCPUs (AMD EPYC, Intel Xeon)."]}